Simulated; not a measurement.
{"formula": "MnC4N6", "space_group": "P4_2/mnm", "property": "dielectric response", "method": {"name": "r²SCAN finite displacements for the vibrations and the Born charges, by forces and Berry phases, and HSE06 perturbation theory for the electronic permittivity, at 0 K, in its magnetic order", "program": "dft", "known_error": "In our tests of this method on magnetic insulators in which HSE06 gave a value, most of them with a U, the electronic permittivity was typically 5% from the measured one (12 crystals, whose mean errors reached 10%), and the static one typically 7% (15, many measured at room temperature, whose mean errors reached 21%)."}, "notes": ["Perturbation theory here doesn't take r²SCAN with spin, so the electronic permittivity is HSE06's, on the same structure.", "The indices and the reflectance, at normal incidence, hold well below the gap and above the vibrations, and the polarisability is by Clausius and Mossotti's relation. A single permittivity is a mean over directions, and the single index and the reflectance follow from the mean electronic permittivity. The principal indices are listed lowest first, and the birefringence is their spread.", "Tensors have x along a and y in the plane of a and b, and a Born tensor is that of the atom at its site's listed position, with a row for each direction of the field. An element's sites are numbered in the structure's order.", "The listed frequencies are harmonic, at Γ and transverse, with each degenerate set given once. Stability away from Γ wasn't calculated.", "The remaining notes are on the crystal's structure and ground state.", "r²SCAN can choose the wrong magnetic order, or give one to a crystal that really has none."], "caution": "Some of these results are doubtful; see the notes after them.", "values": {"static_permittivity": 4.45, "electronic_permittivity": 2.58, "ionic_permittivity": 1.86, "refractive_index": 1.61, "principal_refractive_indices": [1.453, 1.453, 1.878], "birefringence": 0.425, "reflectance_below_the_gap": 0.054, "electronic_polarisability_Å3_per_formula_unit": 15.0, "static_permittivity_tensor": [[3.82, 0, 0], [0, 3.82, 0], [0, 0, 5.7]], "electronic_permittivity_tensor": [[2.11, 0, 0], [0, 2.11, 0], [0, 0, 3.53]], "born_charges_e": [{"site": "Mn", "mean": 2.73, "tensor": [[2.45, 0.09, 0], [0.09, 2.45, 0], [0, 0, 3.29]]}, {"site": "C", "mean": 1.28, "tensor": [[0.46, 0.17, 0.81], [0.17, 0.46, 0.81], [0.82, 0.82, 2.92]]}, {"site": "N1", "mean": -1.65, "tensor": [[-0.74, -0.52, 0], [-0.52, -0.74, 0], [0, 0, -3.46]]}, {"site": "N2", "mean": -1.14, "tensor": [[-0.7, -0.16, -0.44], [-0.16, -0.7, -0.44], [-0.52, -0.52, -2.01]]}], "infrared_active_frequencies_cm-1": [102, 132, 161, 161, 230, 239, 290, 513, 526, 681, 980, 1385, 2246, 2305], "permittivity_that_each_adds": [0.09, 0.01, 0.33, 0.79, 0.07, 0.11, 0.25, 0.02, 0.03, 0.01, 0.01, 0.02, 0.1, 0.01], "other_optical_frequencies_cm-1": [22, 45, 86, 87, 88, 108, 113, 114, 176, 177, 188, 198, 239, 252, 260, 300, 506, 509, 522, 525, 527, 531, 532, 684, 687, 979, 986, 1385, 1390, 2243, 2283, 2305, 2327], "highest_polar_longitudinal_frequency_cm-1": 2342}, "structure": {"cell": {"a": 6.953, "c": 7.541}, "sites": [["Mn", "2a", 0, 0, 0], ["C", "8j", 0.302, 0.302, 0.1504], ["N", "4f", 0.2372, 0.2372, 0], ["N", "8j", 0.3494, 0.3494, 0.2918]], "relaxed_in": "r²SCAN", "starting_structure": "a calculated one from the Materials Cloud three-dimensional crystals database, as copied in the data set Massive Atomic Diversity"}, "ground_state": {"method": "r²SCAN", "program": "dft", "energy_above_hull_meV_per_atom": 301, "magnetic_order": "antiferromagnetic"}, "notes_on_the_results": {"notes": ["Of the 1.86 that the ions add to the mean permittivity, 0.79 comes from the vibration at 161 cm⁻¹ (kinetic energy 57% N and 42% Mn), 0.33 from that at 161 cm⁻¹ (51% N, 34% Mn and 15% C) and 0.25 from that at 290 cm⁻¹ (50% N, 36% Mn and 14% C). The polar vibrations' mean frequency, weighted by what each adds and taken over inverse squares, is 188 cm⁻¹. That leaves out those under 132 cm⁻¹, which together add only 0.09.", "The lowest optical vibration's kinetic energy is 62% N and 38% C, and the highest one's 66% C and 34% N.", "The lowest vibration at Γ, at 22 cm⁻¹, is too near zero to tell whether the crystal would distort.", "The structure's symmetry forbids piezoelectricity.", "For comparison, the crystal was relaxed again and calculated wholly in PBEsol, with a U of 3.9 eV on Mn. Its volume there is 2.2% larger. Its gap on the k-mesh is then 4.08 eV. That gives a mean electronic permittivity of 2.70 and a static one of 4.57, with the lowest vibration at 26 cm⁻¹. That relaxation, and any run in PBEsol with phonons or Berry phases, count in this record's times, but not in its values.", "The remaining notes are on the crystal's structure and ground state.", "Without a U, the gap in r²SCAN of a compound with moments on an open d shell can be several times too narrow."]}, "run_times": {"this_property": ["r²SCAN finite-difference Γ-point phonons with their ground state (22 atoms, 48 k-points, spin-polarised): 5.0 min on 16 vCPUs (Intel Xeon).", "r²SCAN single point with Berry-phase polarisation, 14 runs (22 atoms, 100 k-points, spin-polarised): 15 to 46 s each on 16 vCPUs (Intel Xeon), summing to 6.5 min.", "HSE06 single point (22 atoms, 3×3×3 k-mesh, spin-polarised): 51 s on 16 vCPUs (Intel Xeon).", "HSE06 DFPT permittivity and Born charges with their ground state (22 atoms, 3×3×3 k-mesh, further k-points of its own for the field's response, spin-polarised): 4.2 min on 32 vCPUs (Intel Xeon).", "PBEsol+U single point (22 atoms, 36 k-points, spin-polarised): 10 s on 4 vCPUs (Intel Xeon 6975P-C).", "PBEsol+U single point (22 atoms, 96 k-points, spin-polarised): 19 s on 16 vCPUs (Intel Xeon).", "PBEsol+U relaxation (22 atoms, 36 k-points, spin-polarised, 7 steps): 31 s on 4 vCPUs (Intel Xeon Platinum 8488C).", "PBEsol+U single point with band energies, 3 runs (22 atoms, 96 k-points, spin-polarised): from 17 s (bands at 40 k-points) to 30 s (bands at 64 k-points) on 4 vCPUs, summing to 66 s.", "PBEsol+U DFPT Γ-point phonons, permittivity and Born charges with their ground state (22 atoms, 36 k-points, further k-points of its own for the field's response, spin-polarised): 74 s on 16 vCPUs (Intel Xeon).", "Together these used 6.0 vCPU-hours."]}}